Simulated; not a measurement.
{"formula": "Mg14FeZn", "space_group": "Amm2", "property": "orbital make-up of the electronic states", "method": {"name": "r²SCAN, with Löwdin's projections of the states", "program": "our DFT code", "known_error": "In our tests on 61 crystals, our DFT code and VASP agreed within 0.05 eV on a centre and 1 point on a share nine times in ten, but another choice of orbitals often changes a share by 10 to 60% of itself, and typically moves a centre by 0.1 eV, or by 0.3 for an early metal's d and 0.7 for a metal's p."}, "notes": ["Our DFT code projects the states on free atoms' orbitals, made orthogonal by Löwdin's method, and our own script averages over energy, so counts and shares are approximate.", "A shell's centre is the mean energy of the middle 80% of its filled states, over all its element's atoms, and its marks are the means around their 10% and 90% points. Its count includes its share of the bonds, so a formally empty shell has one too.", "In our tests against measurement (in arXiv:1505.05245 and arXiv:2007.11150), r²SCAN put the d states of Zn and Cd 1.6 to 3.2 eV too high.", "Energies are from the Fermi level, and states are counted down to −12 eV, or −17 for Zn 3d. A shell may have gaps between its marks, so its centre is a mean and needn't be a level. Weight in a distant band can pull a mark far out, and the centre too.", "Densities of states are of both spins, and are converged to about 5%, except beside narrow peaks and in dips. Those at the Fermi level are averaged over about 0.1 eV, so beside a steep edge they take in its tail.", "The remaining notes are on the crystal's structure and ground state.", "r²SCAN puts the magnetic metals Cr, Fe and Co too low in energy beside many of their compounds, so one that has been made can seem unstable, most of all where that element is among its competing phases.", "r²SCAN can give a metal moments that are too large, or that the real one lacks, and can choose the wrong order."], "caution": "Some of these results are doubtful; see the notes after them.", "structure": {"cell": {"a": 9.998, "b": 6.285, "c": 10.695}, "sites": [["Mg", "2a", 0, 0, 0], ["Mg", "2a", 0, 0, 0.4997], ["Mg", "4c", 0.2525, 0, 0.1694], ["Mg", "4c", 0.2532, 0, 0.6676], ["Mg", "4d", 0, 0.2496, 0.7527], ["Mg", "4e", 0.5, 0.2483, 0.7429], ["Mg", "8f", 0.2673, 0.2482, 0.4236], ["Fe", "2b", 0.5, 0, 0.5045], ["Zn", "2b", 0.5, 0, 0.0023]], "relaxed_in": "r²SCAN", "starting_structure": "a calculated one from the Alexandria database"}, "values": {"filled_shells": {"Fe 3d": {"electrons_per_atom": 6.8, "centre_eV": -2.91, "lower_mark_eV": -3.9, "upper_mark_eV": -0.5}, "Zn 3d": {"electrons_per_atom": 10.0, "centre_eV": -7.38, "lower_mark_eV": -7.4, "upper_mark_eV": -7.3}}, "states_at_the_fermi_level_per_eV_per_atom": 0.4, "mean_states_per_eV_per_atom_in_ranges_from_the_fermi_level": {"−1.5 to 0 eV": 0.43, "−0.3 to 0 eV": 0.42, "0 to 0.3 eV": 0.44, "0 to 1.5 eV": 0.48}, "shares_at_the_fermi_level_percent": {"Fe 3d": 24, "the rest": 76}, "states_at_the_fermi_level_per_eV_per_atom_of_its_element": {"Fe 3d": 1.55, "Zn 3d": 0.005}}, "ground_state": {"method": "r²SCAN", "program": "our DFT code", "energy_above_hull_meV_per_atom": 89, "magnetic_order": "antiferromagnetic"}, "notes_on_the_results": {"notes": ["Within 1.5 eV of the Fermi level the density of states, per eV and atom and averaged over about 0.1 eV, is highest (0.57) at +1.25 eV. Within 1.5 eV of the Fermi level it is lowest (0.39) at −1.45 eV.", "The rest of the states lies in shells that aren't named, such as most elements' outer s, or in no orbital, as between the atoms. At the Fermi level it is so large that the named shells are a poor description. Most metals' empty p shells aren't projected on, so their neighbours' counts and shares take in part of that weight."]}, "run_times": {"this_property": ["Our DFT code, r²SCAN single point with density of states, 2 runs (32 atoms, 576-point k-mesh for the density of states, spin-polarised): 12 min (300 k-points) and 16 min (147 k-points) on 16 vCPUs (Intel Xeon)."]}}